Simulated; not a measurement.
{"formula": "Ba2SrBiO6", "space_group": "P-31c", "property": "magnetic ground state among collinear orders", "method": {"name": "r²SCAN", "program": "dft", "known_error": "On oxides and halides that come out as metals without a U in our tests, it told rightly whether a magnet has a net moment or is an antiferromagnet in 25 of 44, and gave moments to 32 of 38 that have no magnetic order. Its competing phases and elements may have used any of our builds. Put on one zero, their energies agreed within 0.13 meV per atom in nine of ten, but about one magnetic run in fifty ended in another state."}, "notes": ["The moments are spins alone, and a site's is that within a sphere whose radius is about 0.4 of its atom's shortest bond.", "The values with spin–orbit coupling rest on a further run, with no atom moved and the spins started along c. All the others leave it out.", "r²SCAN can give a metal moments that are too large, or that the real one lacks, and can choose the wrong order."], "caution": "Some of these results are doubtful; see the notes after them.", "values": {"magnetic_order": "ferromagnetic", "kind_of_order_is_decided_in_this_method": false, "net_moment_μB_per_formula_unit": 1.0, "magnetisation_T": 0.06, "site_moments_μB": {"O": 0.16}, "spin_polarisation_at_fermi_level_percent": -100, "whole_band_gap_of_the_insulating_spin_eV": 2.78, "with_spin_orbit": {"sizes_of_spin_moments_μB": {"O": 0.16}, "net_spin_moment_μB_per_formula_unit": 1.0}, "without_it_on_the_same_k_points": {"sizes_of_spin_moments_μB": {"O": 0.16}, "net_spin_moment_μB_per_formula_unit": 1.0}, "list_of_orders": [{"order": "parallel spins", "energy_meV_per_magnetic_atom": 0}, {"order": "no moments", "energy_meV_per_magnetic_atom": 11.5}]}, "structure": {"cell": {"a": 6.299, "c": 11.319}, "sites": [["Ba", "4f", "1/3", "2/3", 0.5598], ["Sr", "2a", 0, 0, 0.25], ["Bi", "2c", "1/3", "2/3", 0.25], ["O", "12i", 0.0757, 0.3851, 0.1398]], "relaxed_in": "r²SCAN", "starting_structure": "a calculated one from the Open Quantum Materials Database"}, "ground_state": {"method": "r²SCAN", "program": "dft", "energy_above_hull_meV_per_atom": 137}, "notes_on_the_results": {"notes": ["A rougher run with slight opposed spins ended close enough in energy to parallel spins that those may not be the lowest, so the kind of order isn't decided.", "By their coarse meshes of k-points, the list's energies can be several meV off.", "The polarisation is averaged over about 0.1 eV, and is negative since it favours the minority spin.", "This is the lowest state found from seven collinear starts. The list's distances and energies, per O, are from rougher runs with fewer k-points, on the structure relaxed from parallel spins. With the full k-points, and relaxed only where that promised a gain, the best other state lies 11.7 meV per O higher. One rougher run, whose opposed spins are slight within the atomic spheres, ended 5.7 meV per O above parallel spins, and isn't counted among the other states. So parallel spins may lead by less or not at all.", "It is a half-metal, with its gap in the majority spin. The crystal's carriers and moments are those of holes in its anions' p bands. A functional without exact exchange spreads such holes too far, and so can a hybrid on the same symmetric structure. A real crystal would probably trap them, on single anions or in bonds between two, and not be a magnetic metal."]}}